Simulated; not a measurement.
{"formula": "RbLa2Ti2NbO10", "space_group": "P4mm", "property": "relaxed structure and formation energy", "method": {"name": "r²SCAN", "program": "dft", "known_error": "On oxides and halides in our tests, it missed measured formation enthalpies by 0.07 eV per atom and volumes by 1% on average. Its competing phases and elements may have used any of our builds. Put on one zero, their energies agreed within 0.13 meV per atom in nine of ten, but about one magnetic run in fifty ended in another state."}, "notes": ["A learned potential took the relaxation's first steps, and DFT finished it. No distortion of lower symmetry was looked for, except any that an order of spins or orbitals brings, so the crystal may be unstable against one.", "The hull is built from a list of measured and predicted phases of these elements, in the same method. Most of those were relaxed by a learned potential and then loosely by DFT, which in a few left the potential's cell as it was.", "In our tests the cohesive energies of 22 transition metals missed by 0.4 eV per atom on average, and a compound carries its elements' errors in proportion.", "A label such as La1 counts that element's sites, in the structure's order.", "Our list of phases has no other structure of this formula, so none was compared.", "The relaxed crystal is itself among the listed phases, one from the Materials Project.", "The gap in r²SCAN is typically 20 to 30% too narrow, by our tests."], "values": {"formation_energy_eV_per_atom": -3.336, "energy_above_hull_meV_per_atom": 18, "cohesive_energy_eV_per_atom": 6.64, "band_gap_eV": 2.31, "gap_is_direct": false, "least_direct_gap_eV": 2.4, "density_g_per_cm3": 5.21, "volume_Å3_per_atom": 14.19, "magnetic_order": "none", "dimensions_of_bonding": 3, "is_polar": true, "nearest_neighbours_Å": {"Ti–O": 1.68, "Nb–O": 1.75, "La–O": 2.45, "Rb–O": 3.01}, "neighbours": {"Rb": "8 O (4 at 3.01 and 4 at 3.25 Å) [distorted RbO₈ cube]", "La1": "12 O (4 at 2.45, 4 at 2.77 and 4 at 3.15 Å) [LaO₁₂ cuboctahedron]", "La2": "12 O (4 at 2.68, 4 at 2.70 and 4 at 2.72 Å) [LaO₁₂ cuboctahedron]", "Ti1": "6 O (1 at 1.68, 4 at 2.00 and 1 at 2.56 Å) [TiO₆ octahedron, uneven bonds, angles 74 to 106°]", "Ti2": "6 O (1 at 1.86, 4 at 1.93 and 1 at 2.02 Å) [TiO₆ octahedron, angles 86 to 94°]", "Nb": "6 O (1 at 1.75, 4 at 1.99 and 1 at 2.38 Å) [NbO₆ octahedron, uneven bonds, angles 75 to 105°]", "O1": "1 Ti at 1.68 Å and 4 Rb at 3.01 Å", "O2": "2 Ti at 1.86 and 2.56 Å and 4 La at 2.77 Å", "O3": "1 Ti at 2.02 Å, 1 Nb at 2.38 Å (Ti–O–Nb 180°) and 4 La at 2.72 Å", "O4": "1 Nb at 1.75 Å and 4 Rb at 3.25 Å", "O5": "2 Ti at 2.00 Å (148° apart) and 2 La at 2.45 Å", "O6": "2 Ti at 1.93 Å (171° apart) and 4 La (2 at 2.70 and 2 at 3.15 Å)", "O7": "2 Nb at 1.99 Å (151° apart) and 2 La at 2.68 Å"}, "shortest_distances_of_other_pairs_Å": {"La–Ti": 3.4, "La–Nb": 3.61, "Rb–Rb": 3.85, "La–La": 3.85, "Ti–Ti": 3.85, "Nb–Nb": 3.85}, "lowest_mixture_of_other_formulas": [{"formula": "La2Ti2O7", "space_group": "P2_1", "share_of_atoms": 0.688, "formation_energy_eV_per_atom": -3.639, "structure_is_from": "the Materials Project"}, {"formula": "RbNbO3", "space_group": "P-1", "share_of_atoms": 0.312, "formation_energy_eV_per_atom": -2.728, "structure_is_from": "the Materials Project"}], "energy_above_that_mixture_meV_per_atom": 18}, "structure": {"cell": {"a": 3.85, "c": 15.32}, "sites": [["Rb", "1a", 0, 0, 0], ["La", "1a", 0, 0, 0.3294], ["La", "1a", 0, 0, 0.6155], ["Ti", "1b", 0.5, 0.5, 0.1942], ["Ti", "1b", 0.5, 0.5, 0.4827], ["Nb", "1b", 0.5, 0.5, 0.77], ["O", "1b", 0.5, 0.5, 0.0845], ["O", "1b", 0.5, 0.5, 0.3615], ["O", "1b", 0.5, 0.5, 0.6146], ["O", "1b", 0.5, 0.5, 0.8845], ["O", "2c", 0.5, 0, 0.2306], ["O", "2c", 0.5, 0, 0.4924], ["O", "2c", 0.5, 0, 0.7374]], "relaxed_in": "r²SCAN", "before_relaxation": {"source": "a calculated one from the Materials Project", "space_group": "P4mm", "cell": {"a": 3.886, "c": 15.463}, "sites": [["Rb", "1a", 0, 0, 0], ["La", "1a", 0, 0, 0.3345], ["La", "1a", 0, 0, 0.6206], ["Ti", "1b", 0.5, 0.5, 0.2016], ["Ti", "1b", 0.5, 0.5, 0.4887], ["Nb", "1b", 0.5, 0.5, 0.7768], ["O", "1b", 0.5, 0.5, 0.0918], ["O", "1b", 0.5, 0.5, 0.3679], ["O", "1b", 0.5, 0.5, 0.6208], ["O", "1b", 0.5, 0.5, 0.8926], ["O", "2c", 0.5, 0, 0.2383], ["O", "2c", 0.5, 0, 0.499], ["O", "2c", 0.5, 0, 0.7442]]}}, "notes_on_the_results": {"notes": ["Through its 12 O, La1 shares faces with 5 La and 8 Ti, and corners with 8 La. Through its 12 O, La2 shares faces with 5 La, 4 Ti and 4 Nb, and corners with 8 La. Through its 6 O, Ti1 shares faces with 4 La, and corners with 5 Ti (Ti–O–Ti 148 to 180°). Through its 6 O, Ti2 shares faces with 8 La, and corners with 5 Ti (Ti–O–Ti 171 to 180°) and 1 Nb. Through its 6 O, Nb shares faces with 4 La, and corners with 1 Ti and 4 Nb (Nb–O–Nb 151°). That count leaves out Rb.", "The formation energy is relative to bcc Rb, double hcp La, ω-Ti (lower in r²SCAN than its usual form), bcc Nb and O₂ molecules.", "No moments survive from a start with parallel spins.", "The band gap is indirect, from A to Z. The least direct gap lies at Z."]}, "run_times": {"relaxation_and_ground_state": ["r²SCAN single point, 2 runs (16 atoms): 12 s (36 k-points, spin-polarised) and 15 s (196 k-points) on 4 vCPUs.", "r²SCAN relaxation (16 atoms, 36 k-points, 9 steps): 43 s on 4 vCPUs (Intel Xeon Platinum 8488C).", "r²SCAN single point with band energies, 2 runs (16 atoms, 36 k-points): 10 s (bands at 13 k-points) and 37 s (bands at 41 k-points) on 4 vCPUs.", "Together these used 7.8 vCPU-minutes."]}}